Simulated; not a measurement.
{"step": "CH2NH2* → CH2NH* + H*", "face": "Ti₅Si₃(0001)", "about": "Part of a network of reactions for the thermal atomic layer deposition of Ti5Si3 on itself. The slab was cut from the crystal at rev-vdW-DF2's lattice (a = 7.444, c = 5.105 Å), and is 7.7 Å thick, with its lowest 53% of atoms held and Si and Ti outermost. In rev-vdW-DF2 it had the lowest surface energy of 13 endings of 3 low-index faces that aren't polar, each in its smallest cell, at chemical potentials midway between those of the film's equilibria with its two neighbouring solids. It's a magnet in rev-vdW-DF2, with up to 0.3 μB on an atom, and the learned potentials that proposed its structures take no spin. In rev-vdW-DF2's tests of this slab with Cl, CO and an adatom, a finer k-mesh than the energies' moved an energy of adsorption by up to 0.005 eV (0.2%), and more held layers by 0.08 eV (3.8%), where the percentages are of those energies' mean size. The moments lie in the slab's held underside, and the calculated crystal has none. They vary by a few μB a cell with the method and the k-mesh, at little cost in energy. r²SCAN+rVV10 would make the clean slab a stronger magnet, and 10 meV an atom lower than without spin, but that state isn't used.", "method": "Plane-wave PAW DFT in our DFT code. rev-vdW-DF2 made the structures and vibrations, from starts that learned potentials proposed, and r²SCAN+rVV10, optB88-vdW and RPBE are single points on those structures. optB88-vdW is close kin to rev-vdW-DF2, so their agreement shows little, and RPBE has no dispersion, so it binds large fragments too weakly. A star marks what is adsorbed. Each fragment is alone in its cell on a clean face, where a film that grows is crowded and rough. Energies are electronic, with no zero-point energy unless they say so. The slab is Ti54Si36, with its lowest 48 atoms held, in a cell of 1.44 nm² by 25 Å, with a dipole correction. Its k-mesh is 2×2 shifted for structures and 3×3 shifted for energies, which are extrapolated from a Gaussian smearing of 0.2 eV. Each energy had a search for lower electronic states. rev-vdW-DF2's also tested for a magnet, and the other methods have spin only where it found one. Wavenumbers are with the slab held still, so by the reduced mass the stretch of a bond to one of its atoms is too low, by up to about half where that atom is much the lighter. Reactants and products are each at their lowest found, and apart, from runs that aren't among those timed here. Atoms count as bonded within 1.22 times the sum of their covalent radii plus 0.1 Å, and hollows of different stacking aren't told apart.", "search": "The learned potential PET-MAD began 18 scans and 40 guesses with the bonds half made, and refined the lowest, which it also tried at 24 other places. Another learned potential climbed from 32 copies of the lowest tops. DFT tried 2 of the lowest paths, and a lower one may exist. Moves between sites and conformers are taken to be faster than the step. One calculator jumped between all these structures, which is the likely cause of any warning on its trajectory's energy.", "known_errors": ["Against 15 barriers of small molecules on Ru, Rh, Ir and NiAl, derived from measurements (three are those of functionals that match molecular beams, one of them RPBE), the mean absolute error was 0.41 eV (46% of the mean size) in rev-vdW-DF2, 0.50 (55%) in r²SCAN+rVV10, 0.35 (39%) in optB88-vdW and 0.16 (18%) in RPBE. On average rev-vdW-DF2 put the 7 from the gas 0.56 eV (77%) too low, the 5 splittings on the surface 0.29 eV (31%) too low and the 3 recombinations 0.28 eV (22%) too high. In rev-vdW-DF2, 29 differences between them of over 0.2 eV (0.87 on average) were 58% off, and 86% had the right sign. So rev-vdW-DF2 missed our pass mark (0.2 eV and 25%, with differences under 50% off and 85% right in sign). RPBE met it. Trends between faces are barely tested. No measured case had a halogen, a precursor or a large ligand, or was on Mo or a silicide.", "A random 162 steps were searched again on PET-MAD alone, about three times as hard and from another seed. In rev-vdW-DF2 its top was over 0.1 eV lower (about 14% of a typical barrier) in 24, and that much higher in 11. Only 10 of the lower ones were converged saddles that lead to the products, and those were at most 0.5 eV lower.", "As a test of the program alone, VASP made r²SCAN+rVV10 single points on the same structures for 1099 steps of smaller fragments without spin. Its barriers differed from our DFT code's by a mean 0.004 eV (0.6% of their mean size), and by at most 0.03."], "outcome": "The top is a saddle that was converged on DFT's forces, with a negative curvature along its mode. DFT relaxations from its two sides gave the structures before and after it. Those could stop at 0.05 eV/Å, so either may be a shelf and no true minimum.", "top_above_the_reactants_eV": {"rev-vdW-DF2": 1.26, "r²SCAN+rVV10": 1.33, "optB88-vdW": 1.29, "RPBE": 1.31, "range": "0.07 eV, 5% of their mean size (0.07 eV without RPBE)"}, "reaction_energy_eV": {"rev-vdW-DF2": -0.93, "r²SCAN+rVV10": -0.95, "optB88-vdW": -0.92, "RPBE": -0.71, "range": "0.24 eV, 27% of their mean size (0.03 eV without RPBE)", "signs": "agree"}, "rates": {"about": "By transition-state theory, at kT/h over the highest in free energy of the top and the two sides, with no tunnelling, diffusion or count of equivalent paths. Where two fragments meet, a constant is per site, and is to be multiplied by both coverages. The adsorbate's atoms vibrate harmonically on a rigid slab, with imaginary modes and those under 50 cm⁻¹ raised to that, which understates the entropy of what is loosely bound.", "°C": [200, 300, 400], "forward": {"rev-vdW-DF2_zero_point_change_to_the_top_eV": -0.23, "rev-vdW-DF2_prefactor_over_the_top_at_300_°C_per_s": "1.1e+13", "log10_rate_constant_per_s": {"rev-vdW-DF2": [2.1, 4.0, 5.5], "r²SCAN+rVV10": [1.3, 3.4, 4.9], "optB88-vdW": [1.7, 3.8, 5.2], "RPBE": [1.5, 3.6, 5.0], "range": [0.8, 0.6, 0.6], "range_without_RPBE": [0.8, 0.6, 0.6]}}, "backward": {"rev-vdW-DF2_zero_point_change_to_the_top_eV": -0.08, "rev-vdW-DF2_prefactor_over_the_top_at_300_°C_per_s": "1.6e+13", "log10_rate_constant_per_s": {"rev-vdW-DF2": [-9.4, -5.4, -2.5], "r²SCAN+rVV10": [-10.4, -6.2, -3.2], "optB88-vdW": [-9.6, -5.5, -2.7], "RPBE": [-7.6, -3.9, -1.3], "range": [2.8, 2.3, 1.9], "range_without_RPBE": [1.0, 0.8, 0.7]}}}, "in_rev-vdW-DF2": {"apart": {"CH2NH2*": "C to 3 Ti; N to 1 Ti", "CH2NH*": "C to 1 Si and 1 Ti; H to 1 Ti; N to 3 Ti", "H*": "H to 3 Ti"}, "along_the_path": {"before": {"eV_against_the_top_on_the_structures_mesh": -1.25, "parting_N4–H5_Å": 1.02, "bonded": "C to 3 Ti; H to 1 Ti; N to 1 Ti"}, "top": {"eV_against_the_top_on_the_structures_mesh": 0.0, "parting_N4–H5_Å": 1.5, "bonded": "C to 3 Ti; H to 1 Ti; N to 1 Ti; H to 1 Si and 1 Ti"}, "after": {"eV_against_the_top_on_the_structures_mesh": -0.64, "parting_N4–H5_Å": 2.74, "bonded": "C to 3 Ti; H to 1 Ti (×2); N to 1 Ti; H to 1 Si and 1 Ti"}}, "at_the_top": {"bonds_to_the_slab_Å": {"C1–Ti(s)": [2.35, 2.4, 2.41], "H3–Ti(s)": [2.15], "N4–Ti(s)": [1.96], "H5–Si(s)": [1.78], "H5–Ti(s)": [1.95]}, "own_bonds_Å": {"C1–H2": 1.12, "C1–H3": 1.13, "C1–N4": 1.45, "N4–H6": 1.02}, "bader_charge_e": -1.03, "bader_charges_e": {"C1": -0.17, "H2": -0.02, "H3": -0.06, "N4": -1.07, "H5": -0.1, "H6": 0.39}, "work_function_eV": {"clean": 4.54, "with_it": 4.17}, "d_band_centre_of_the_bonded_atoms_when_clean_eV": 0.95, "moment_of_the_cell_μB": {"clean": 2.07, "with_it": 2.1}, "largest_move_of_a_slab_atom_Å": 0.19, "wavenumbers_cm-1": "1124i 201 237 285 364 401 540 621 787 925 1043 1125 1206 1266 1314 2591 2748 3440", "structure_Å": "C1 0.00 0.00 1.45; H2 0.00 -1.02 1.91; H3 -0.95 0.49 1.82; N4 1.16 0.75 1.88; H5 0.68 2.04 1.28; H6 1.34 0.88 2.88; Ti(s) 0.02 -1.74 -0.21; Ti(s) -1.52 0.87 -0.21; Ti(s) 1.60 0.91 -0.02; Si(s) 0.02 2.97 -0.09"}}, "doubts": ["Some of these results are doubtful; see the notes after them."], "notes_on_the_results": {"doubts": ["CH2NH2* has no spin in r²SCAN+rVV10, which would make the slab a stronger magnet. Its energy includes rev-vdW-DF2's change with spin less the clean slab's, of -0.02 eV.", "CH2NH2* had the program's warning on its electronic state: unconfirmed state.", "CH2NH* has no spin in r²SCAN+rVV10, which would make the slab a stronger magnet. Its energy includes rev-vdW-DF2's change with spin less the clean slab's, of -0.02 eV.", "CH2NH* had the program's warning on its electronic state: unconfirmed state.", "H* has no spin in r²SCAN+rVV10, which would make the slab a stronger magnet. Its energy includes rev-vdW-DF2's change with spin less the clean slab's, of -0.03 eV.", "H* had the program's warning on its electronic state: changed order, unconfirmed state.", "The top has no spin in r²SCAN+rVV10, which would make the slab a stronger magnet. Its energy includes rev-vdW-DF2's change with spin less the clean slab's, of -0.03 eV.", "The top had the program's warning on its electronic state: unconfirmed state."]}, "run_times": ["a search for a fragment's poses with the learned potential PET-MAD (96 atoms): 483 s on 16 vCPUs (Intel Xeon).", "a search for a step's saddles with the learned potential PET-MAD (96 atoms): 1,284 s on 16 vCPUs (AMD EPYC).", "rev-vdW-DF2 search for a saddle and its ends in our DFT code, with the learned potential PET-MAD choosing the steps (96 atoms): 3,662 s on 16 vCPUs (Intel Xeon).", "rev-vdW-DF2 relaxation of a slab in our DFT code (90 atoms): 360 s on 16 vCPUs (AMD EPYC).", "rev-vdW-DF2 single point on a slab in our DFT code, with a search for lower electronic states, 5 runs (90 to 96 atoms): 38 to 9,352 s each on 16 vCPUs (AMD EPYC, Intel Xeon).", "r²SCAN+rVV10 single point on a slab in our DFT code, with a search for lower electronic states, 2 runs (90 to 96 atoms): 186 to 334 s each on 16 vCPUs (AMD EPYC, Intel Xeon).", "optB88-vdW single point on a slab in our DFT code, with a search for lower electronic states, 2 runs (90 to 96 atoms): 889 to 1,722 s each on 16 vCPUs (AMD EPYC).", "RPBE single point on a slab in our DFT code, with a search for lower electronic states, 2 runs (90 to 96 atoms): 1,142 to 1,175 s each on 16 vCPUs (AMD EPYC).", "searches for saddles and their ends with a learned potential, and not DFT (96 atoms): 24 s on one shared H100.", "rev-vdW-DF2 force constants of an adsorbate by finite differences in our DFT code (96 atoms): 1,345 s on 16 vCPUs (AMD EPYC)."]}